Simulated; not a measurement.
{"material": "ZrO2 with La on 9.38% of the cation sites and V on 9.38% of the cation sites, stress-free", "series": ["Fluorite oxides with 3 La on cation sites and 3 V on cation sites, in a cell of 32 formula units, stress-free: the host changes", "ZrO2 with 3 X on cation sites and 3 V on cation sites, in a cell of 32 formula units, stress-free: the element X changes", "ZrO2 with n La on cation sites and n V on cation sites, in a cell of 32 formula units, stress-free: the number n changes"], "method": "Plane-wave PAW DFT in our DFT code, with static nuclei, in a neutral periodic cell of 32 formula units, Zr26La3V3O64. Structures were searched with the learned potential PET-MAD, which also proposed the steps, and relaxed on r²SCAN+rVV10's forces at the k-point (¼, ¼, ¼). Values in r²SCAN, PBEsol and LDA are each relaxed again in that functional, on its own lattice, and HSE06's are single points on the r²SCAN+rVV10 structures. Energies, gaps and charges are taken on four k-points that include Γ, after a search for lower electronic states, which also tries spin in the main method, and in the others if the gap is narrow. A gap is between the last filled and the first empty level there, a defect's included. The smooth cutoff is centred at 570 eV, or 510 eV in HSE06. The cell's edges are free and its angles held. The polar phase's long axis is a, its polar and spacer layers alternate along b, and its polar axis is c. Space groups are those of the pure oxides. The starting state was tested for a plateau by relaxing its atoms further, towards 0.001 eV/Å, and then its cell if they moved, and any fall of over 0.5 meV per formula unit was kept. The reversed states and any minimum on a route weren't tested so. The cations are in one fixed quasi-random arrangement. Coordinations are Hoppe's effective ones, with their weighted bond lengths. The dopants' and vacancies' sites aren't searched again in the reversed state, so it can differ in energy. Uniform reversal is a climbing elastic band on which the rows of anions along c are held in step, as is the ions' net shift along a and b. The atoms are otherwise free. A barrier is its top over the starting state. That top wasn't tested for a second unstable direction, so a lower way may lie beside it. The polarisation is half the charge that a reversal moves along c, by Berry phases. Those phases, and the images' and the reversed state's energies, are at (¼, ¼, ¼). The steepest slope is the field along c at which the band's own path would run downhill throughout. Nothing is relaxed in a field, so it only estimates the intrinsic coercive field. Real films switch by nuclei and moving walls, at lower fields. The free path holds no atoms, and its barrier depends on the cell's size. It was searched with PET-MAD, on which its way between the saddles rests. The other methods have only the saddle that is highest in the main one.", "known_errors": ["The checks against measurements give mean differences, for r²SCAN+rVV10 unless another method is named. Our marks were set beforehand. A value's is in brackets, and changes between compositions or stresses have to be within 50% of their size, with 80% going the right way.", "The polarisation by the tetragonal route, against spontaneous ones inferred from Y-doped HfO2 films: 12% off on 3 values (mark 20%). This met our marks.", "That polarisation, against √3 times the remanent one of (111) HfO2 films with Ce, Y or Zr: 2.1 times as large on 5 values (mark 20%); the changes are 46% off; 2 of 2 go the right way. This missed our marks. A remanent value counts only the part of a film that is polar and switches.", "The steepest slope of a uniform reversal's energy against its polarisation, on the route where it's least, against the coercive fields along c of (111) HfO2 films with Ce, Y or Zr: 7.7 times as large on 5 values (mark 50%). This missed our marks. Films switch by nuclei and moving walls.", "Barriers have no measured values. Other dopants weren't checked, nor the effects of vacancies or strain.", "VASP's r²SCAN+rVV10 differs by 4% on 22 barriers (of 74 meV per formula unit on average).", "In undoped crystals, on 24 barriers (of 106 meV per formula unit on average), the differences from the RPA are 5% for r²SCAN+rVV10, 7% for r²SCAN, 5% for PBEsol, 9% for LDA and 12% for HSE06.", "The free path is searched twice, the second time harder, and the lower sound one is kept. ", "Our DFT code warns that the Berry phases' mesh is coarse, but 2×2×4 k-points changed 15 polarisations by 0.3% at most.", "Another quasi-random arrangement of the dopants changed 48 uniform barriers by 11% on average, and 37 meV per formula unit at most."], "doubts": ["Some of these results are doubtful; see the notes after them."], "starting_state": {"r²SCAN+rVV10": {"a_b_c_A": [5.383, 5.085, 5.134], "volume_per_cation_site_A3": 35.14, "by_element": {"La": {"coordination": 6.8, "bond_A": 2.391, "bader_charge_e": 2.15}, "Zr": {"coordination": 6.2, "bond_A": 2.131, "bader_charge_e": 2.68}, "V": {"coordination": 4.4, "bond_A": 1.805, "bader_charge_e": 2.34}, "O": {"coordination": 2.9, "bond_A": 2.085, "bader_charge_e": -1.3}}, "mean_anion_shifts_from_fluorite_A": {"tetragonal_along_a": 0.389, "polar_along_c": 0.187, "antipolar_along_c": 0.246}}, "gap_eV": {"r²SCAN+rVV10": 2.36, "HSE06": 3.54}}, "uniform_reversal": {"by the tetragonal structure": {"motion": "The threefold oxygens go back through their fluorite sites, and the same layers end polar.", "no_band_to_a_reversed_state": "In r²SCAN+rVV10 the reversed state relaxed to a structure nearer to the tetragonal phase. It ended 0.40 Å rms from the pure tetragonal phase, with 5 atoms over 0.7 Å from its sites, and 35% of the way to the polar phase.", "r²SCAN+rVV10": {"tetragonal_minimum": "a distorted one, in which only 69% of the Hf and Zr that could have eight bonds keep them", "anions'_mean_travel_against_the_cations_A": 0.192, "effective_charge_of_an_anion_over_that_travel_e": -1.92, "images": {"charge_switched_uC_per_cm2": [0.0, 4.6, 11.0, 17.0, 24.8, 30.8, 33.5], "energy_meV_per_formula_unit": [0.0, 5.4, 10.4, 14.9, -2.2, -35.5, -47.5], "largest_force_left_eV_per_A": 0.04}}, "top": {"r²SCAN+rVV10": {"a_b_c_A": [5.273, 5.146, 5.133], "volume_per_cation_site_A3": 34.82, "by_element": {"La": {"coordination": 7.5, "bond_A": 2.409, "bader_charge_e": 2.16}, "Zr": {"coordination": 6.3, "bond_A": 2.138, "bader_charge_e": 2.69}, "V": {"coordination": 4.1, "bond_A": 1.773, "bader_charge_e": 2.34}, "O": {"coordination": 2.8, "bond_A": 2.082, "bader_charge_e": -1.3}}, "mean_anion_shifts_from_fluorite_A": {"tetragonal_along_a": 0.285, "polar_along_c": 0.081, "antipolar_along_c": 0.1}}, "gap_eV": {"r²SCAN+rVV10": 2.55, "HSE06": 3.68}}}, "with the layers changing roles": {"motion": "The spacer layers turn polar as the polar ones turn into spacers. Halfway is the Pbcn structure, or the tetragonal one where the antipolar shift vanishes.", "barrier_meV_per_formula_unit": {"r²SCAN+rVV10": 30.1, "r²SCAN": 29.2, "PBEsol": 30.4, "LDA": 31.3, "HSE06": 28.6}, "polarisation_uC_per_cm2": {"r²SCAN+rVV10": 42.3, "r²SCAN": 38.1, "PBEsol": 43.8, "LDA": 46.9}, "steepest_slope_as_a_field_there_and_back_MV_per_cm": {"r²SCAN+rVV10": [4.0, 5.9], "r²SCAN": [4.6, 7.2], "PBEsol": [4.7, 5.4], "LDA": [5.3, 6.7]}, "reversed_state's_energy_meV_per_formula_unit": {"r²SCAN+rVV10": 14.2, "r²SCAN": 18.6, "PBEsol": 14.2, "LDA": 9.4}, "antipolar_shift_near_halfway_A": {"r²SCAN+rVV10": 0.12, "r²SCAN": 0.13, "PBEsol": 0.11, "LDA": 0.08}, "r²SCAN+rVV10": {"anions'_mean_travel_against_the_cations_A": 0.469, "effective_charge_of_an_anion_over_that_travel_e": -1.98, "images": {"charge_switched_uC_per_cm2": [0.0, 2.7, 4.4, 6.2, 9.1, 14.0, 21.3, 33.7, 45.9, 54.4, 64.3, 75.8, 84.7], "energy_meV_per_formula_unit": [0.0, 0.8, 2.2, 3.7, 6.3, 9.9, 15.2, 22.5, 28.5, 29.9, 27.7, 20.5, 14.2], "largest_force_left_eV_per_A": 0.08}}, "top": {"r²SCAN+rVV10": {"a_b_c_A": [5.367, 5.116, 5.135], "volume_per_cation_site_A3": 35.25, "by_element": {"La": {"coordination": 6.7, "bond_A": 2.378, "bader_charge_e": 2.15}, "Zr": {"coordination": 6.0, "bond_A": 2.122, "bader_charge_e": 2.68}, "V": {"coordination": 4.3, "bond_A": 1.803, "bader_charge_e": 2.35}, "O": {"coordination": 2.8, "bond_A": 2.078, "bader_charge_e": -1.3}}, "mean_anion_shifts_from_fluorite_A": {"tetragonal_along_a": 0.382, "polar_along_c": -0.118, "antipolar_along_c": 0.172}}, "gap_eV": {"r²SCAN+rVV10": 2.45, "HSE06": 3.6}}}, "across the cation planes": {"motion": "The threefold oxygens go on through a plane of cations, by the Pbcm structure. That moves charge the opposite way to the other two routes.", "barrier_meV_per_formula_unit": {"r²SCAN+rVV10": 95.6, "r²SCAN": 115.0, "PBEsol": 95.5, "LDA": 83.2, "HSE06": 136.1}, "polarisation_uC_per_cm2": {"r²SCAN+rVV10": 83.6, "r²SCAN": 86.6, "PBEsol": 83.2, "LDA": 78.5}, "steepest_slope_as_a_field_there_and_back_MV_per_cm": {"r²SCAN+rVV10": [20.2, 13.1], "r²SCAN": [21.5, 14.9], "PBEsol": [20.0, 13.1], "LDA": [18.3, 12.6]}, "reversed_state's_energy_meV_per_formula_unit": {"r²SCAN+rVV10": 19.0, "r²SCAN": 18.2, "PBEsol": 17.5, "LDA": 16.7}, "r²SCAN+rVV10": {"anions'_mean_travel_against_the_cations_A": 0.893, "effective_charge_of_an_anion_over_that_travel_e": -2.05, "images": {"charge_switched_uC_per_cm2": [0.0, 7.1, 15.9, 26.7, 37.2, 48.2, 59.8, 73.1, 87.8, 104.5, 118.3, 130.5, 140.7, 151.6, 160.0, 167.1], "energy_meV_per_formula_unit": [0.0, 5.1, 19.7, 55.5, 79.1, 86.3, 91.2, 95.4, 94.7, 88.0, 79.3, 72.3, 62.5, 33.8, 24.4, 19.0], "largest_force_left_eV_per_A": 0.07}}, "top": {"r²SCAN+rVV10": {"a_b_c_A": [5.287, 5.019, 5.102], "volume_per_cation_site_A3": 33.85, "by_element": {"La": {"coordination": 6.8, "bond_A": 2.399, "bader_charge_e": 2.14}, "Zr": {"coordination": 6.3, "bond_A": 2.138, "bader_charge_e": 2.67}, "V": {"coordination": 4.9, "bond_A": 1.852, "bader_charge_e": 2.33}, "O": {"coordination": 2.9, "bond_A": 2.093, "bader_charge_e": -1.29}}, "mean_anion_shifts_from_fluorite_A": {"tetragonal_along_a": 0.369, "polar_along_c": 0.576, "antipolar_along_c": 0.582}}, "gap_eV": {"r²SCAN+rVV10": 2.09, "HSE06": 3.25}}}}, "easiest_uniform_route": {"r²SCAN+rVV10": "with the layers changing roles", "r²SCAN": "with the layers changing roles", "PBEsol": "with the layers changing roles", "HSE06": "with the layers changing roles"}, "lowest_free_path_found": {"search": "PET-MAD relaxed 8 paths, towards 2 reversed states. The one that was kept, by its r²SCAN+rVV10 top, began as the route with the layers changing roles, taken as a moving front. It has 5 high summits in PET-MAD, of which r²SCAN+rVV10 refined 1.", "barrier_meV_per_formula_unit": {"r²SCAN+rVV10": 19.3, "r²SCAN": 22.3, "PBEsol": 19.2, "LDA": 18.1, "HSE06": 27.4}, "r²SCAN+rVV10": {"barrier_eV_per_cell": 0.62, "barrier_over_the_lowest_uniform_one": 0.64, "rows_of_oxygen_at_the_top": {"under a fifth of the way": 0, "on their way": 2, "over four fifths of the way": 14}}, "top": {"r²SCAN+rVV10": {"a_b_c_A": [5.353, 5.095, 5.124], "volume_per_cation_site_A3": 34.94, "by_element": {"La": {"coordination": 6.7, "bond_A": 2.385, "bader_charge_e": 2.15}, "Zr": {"coordination": 6.2, "bond_A": 2.129, "bader_charge_e": 2.68}, "V": {"coordination": 4.5, "bond_A": 1.83, "bader_charge_e": 2.35}, "O": {"coordination": 2.9, "bond_A": 2.087, "bader_charge_e": -1.3}}, "mean_anion_shifts_from_fluorite_A": {"tetragonal_along_a": 0.402, "polar_along_c": -0.237, "antipolar_along_c": 0.264}}, "gap_eV": {"r²SCAN+rVV10": 2.2, "HSE06": 3.33}}}, "changes": {"from": "ZrO2, stress-free", "the barrier to uniform reversal with the layers changing roles, in meV per formula unit": "Not compared, as the two cases' bands pass by different structures halfway.", "the barrier to uniform reversal across the cation planes, in meV per formula unit": {"r²SCAN+rVV10": -33.5, "r²SCAN": -27.4, "PBEsol": -39.3, "LDA": -47.5, "HSE06": -27.7, "methods_agree_on_the_sign": "yes"}, "the barrier on the lowest free path found, in meV per formula unit": {"r²SCAN+rVV10": -22.9, "r²SCAN": -18.5, "PBEsol": -22.4, "LDA": -20.2, "HSE06": -13.5, "methods_agree_on_the_sign": "yes", "note": "The two paths lead to different reversed states, by different routes, which the methods can rank differently. The two paths differ in kind, as only one has its rows in step at its top."}, "the polarisation that reverses across the cation planes, in μC/cm²": {"r²SCAN+rVV10": 17.1, "r²SCAN": 18.8, "PBEsol": 17.0, "LDA": 12.4, "methods_agree_on_the_sign": "yes"}}, "r²SCAN+rVV10_structure_at_the_top_with_the_layers_changing_roles": {"cell_A": [[10.734, 0.0, 0.0], [0.0, 10.233, 0.0], [0.0, 0.0, 10.271]], "fractional_positions": {"La": "0.0014 0.0133 0.0237; 0.4980 0.2396 0.2687; 0.5049 0.4973 0.5158", "Zr": "0.0058 0.9928 0.5209; 0.0017 0.2524 0.2801; 0.9915 0.2621 0.7791; 0.0028 0.5062 0.0196; 0.0229 0.4843 0.5214; 0.0017 0.7523 0.2601; 0.9854 0.7516 0.7677; 0.2376 0.9935 0.2751; 0.2381 0.0002 0.7658; 0.2591 0.2429 0.0024; 0.2693 0.2527 0.5267; 0.2408 0.4983 0.7782; 0.2642 0.7642 0.0249; 0.2530 0.7563 0.5247; 0.5202 0.0028 0.0158; 0.4972 0.9903 0.5279; 0.4946 0.2626 0.7737; 0.5123 0.5125 0.0145; 0.4985 0.7573 0.2564; 0.7384 0.9821 0.2856; 0.7519 0.0050 0.7713; 0.7474 0.2643 0.0241; 0.7722 0.2478 0.5288; 0.7513 0.4961 0.7613; 0.7630 0.7657 0.0175; 0.7752 0.7414 0.5162", "V": "0.2190 0.4935 0.2548; 0.4746 0.7594 0.7675; 0.7166 0.4998 0.2626", "O": "0.1682 0.1387 0.1422; 0.0823 0.0981 0.3674; 0.1617 0.0980 0.6109; 0.1130 0.1402 0.8706; 0.0757 0.3999 0.1662; 0.1579 0.3721 0.3882; 0.1140 0.3563 0.6495; 0.1442 0.3837 0.9102; 0.1690 0.6140 0.1242; 0.0606 0.6008 0.3618; 0.1775 0.5961 0.6082; 0.0770 0.6100 0.8595; 0.1224 0.8654 0.1558; 0.1463 0.8647 0.4022; 0.0995 0.8588 0.6461; 0.1559 0.8758 0.8964; 0.4105 0.1491 0.0910; 0.3386 0.0974 0.4018; 0.4247 0.1465 0.6259; 0.3462 0.1390 0.8588; 0.3193 0.4076 0.1535; 0.3887 0.3502 0.4122; 0.3553 0.3830 0.6588; 0.3957 0.3892 0.9013; 0.4202 0.6622 0.1016; 0.3007 0.6021 0.3520; 0.4107 0.6659 0.6408; 0.3215 0.6491 0.8696; 0.3633 0.9000 0.1454; 0.4005 0.8412 0.4048; 0.3413 0.8960 0.6376; 0.4105 0.8792 0.8868; 0.6676 0.1151 0.1296; 0.5874 0.0700 0.3753; 0.6692 0.0911 0.6131; 0.6017 0.1416 0.8827; 0.5979 0.3841 0.1323; 0.6794 0.3749 0.3840; 0.6272 0.3484 0.6505; 0.6446 0.4032 0.8955; 0.6690 0.6196 0.1036; 0.5640 0.5831 0.3145; 0.6798 0.6085 0.6148; 0.5650 0.6532 0.8539; 0.6083 0.8748 0.1470; 0.6504 0.8334 0.3974; 0.5766 0.8585 0.6744; 0.6625 0.9021 0.9108; 0.9023 0.1956 0.1258; 0.8393 0.1183 0.3861; 0.9157 0.1367 0.6357; 0.8437 0.1470 0.8780; 0.8236 0.4292 0.1569; 0.9178 0.3522 0.4221; 0.8691 0.3840 0.6542; 0.8927 0.3877 0.9049; 0.9271 0.6676 0.1008; 0.8055 0.6099 0.3510; 0.9254 0.6364 0.6124; 0.8254 0.6452 0.8657; 0.8521 0.8910 0.1498; 0.9011 0.8617 0.3934; 0.8474 0.8829 0.6358; 0.8940 0.8833 0.8782"}}, "notes_on_the_results": {"doubts": ["The cell that is listed as the polar phase is strongly distorted, and lies 27% of the way to the tetragonal phase. The other energies count from it."]}, "run_times": ["tighter r²SCAN+rVV10 relaxations of the phases in our DFT code, 9 runs (96 atoms): 56 to 92 s each on 8 vCPUs (AMD EPYC 9755, Intel Xeon 6975P-C).", "one route's r²SCAN+rVV10 relaxations and elastic bands in our DFT code, with starts and steps from PET-MAD, 3 runs (96 atoms): 893 to 1,599 s each on 8 vCPUs (AMD EPYC 9755).", "a search for paths with PET-MAD, and its r²SCAN+rVV10 saddles in our DFT code, 2 runs (96 atoms): 781 to 793 s each on 16 vCPUs (AMD EPYC 9755, Intel Xeon 6975P-C).", "r²SCAN+rVV10 single points in our DFT code, with a search for lower electronic states and Bader charges (96 atoms): 2,381 s on 8 vCPUs (AMD EPYC 9755).", "the phases, bands and saddle relaxed again in r²SCAN, in our DFT code, with steps from PET-MAD (96 atoms): 2,347 s on 8 vCPUs (AMD EPYC 9755).", "tighter r²SCAN relaxations of the phases in our DFT code (96 atoms): 200 s on 8 vCPUs (AMD EPYC 9755).", "r²SCAN single points in our DFT code, with a search for lower electronic states (96 atoms): 764 s on 8 vCPUs (AMD EPYC 9755).", "the phases, bands and saddle relaxed again in PBEsol, in our DFT code, with steps from PET-MAD (96 atoms): 1,119 s on 8 vCPUs (AMD EPYC 9755).", "tighter PBEsol relaxations of the phases in our DFT code (96 atoms): 186 s on 8 vCPUs (AMD EPYC 9755).", "PBEsol single points in our DFT code, with a search for lower electronic states (96 atoms): 127 s on 8 vCPUs (AMD EPYC 9755).", "the phases, bands and saddle relaxed again in LDA, in our DFT code, with steps from PET-MAD (96 atoms): 1,571 s on 8 vCPUs (AMD EPYC 9755).", "tighter LDA relaxations of the phases in our DFT code (96 atoms): 211 s on 8 vCPUs (AMD EPYC 9755).", "LDA single points in our DFT code, with a search for lower electronic states (96 atoms): 119 s on 8 vCPUs (AMD EPYC 9755).", "HSE06 single points in our DFT code, with a search for lower electronic states (96 atoms): 64 s on one H100.", "r²SCAN+rVV10 single points in our DFT code, with a search for lower electronic states and Berry phases (96 atoms): 1,812 s on 8 vCPUs (AMD EPYC 9755).", "r²SCAN single points in our DFT code, with a search for lower electronic states and Berry phases (96 atoms): 2,001 s on 8 vCPUs (AMD EPYC 9755).", "PBEsol single points in our DFT code, with a search for lower electronic states and Berry phases (96 atoms): 526 s on 8 vCPUs (AMD EPYC 9755).", "LDA single points in our DFT code, with a search for lower electronic states and Berry phases (96 atoms): 474 s on 8 vCPUs (AMD EPYC 9755)."]}